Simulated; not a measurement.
{"formula": "La8Co3Zn2", "space_group": "P2/m", "property": "Bader charges", "method": {"name": "r²SCAN, with Bader's analysis of the density", "program": "our DFT code", "known_error": "In our tests on over 100 crystals, our DFT code's and VASP's mean charges of an element differed by 0.01 e in the median, and by about 0.3 e at most, in perchlorates, where our DFT code's match a calculation with all the electrons."}, "notes": ["Sites are numbered by element in the order of the structure's list, and are given only where an element's atoms differ by 0.05 e or more.", "A Bader charge is not an oxidation state: in a salt it's usually smaller, and in an alloy it also counts how the atoms share the space.", "Our own script averages the atoms' charges, and gives any maximum of the density on a bond between two like atoms of a non-metal or metalloid to those atoms.", "Electrons between the atoms, as in an electride, count as an atom's unless the density has a maximum there.", "The remaining notes are on the crystal's structure and ground state.", "r²SCAN puts the magnetic metals Cr, Fe and Co too low in energy beside many of their compounds, so one that has been made can seem unstable, most of all where that element is among its competing phases."], "values": {"mean_charges_e": {"La": 0.94, "Co": -1.59, "Zn": -1.37}, "charges_of_unlike_sites_e": {"La1": 0.94, "La2": 1.0, "La3": 0.94, "La4": 0.88, "Co1": -1.39, "Co2": -1.69}, "mean_basin_volumes_Å3": {"La": 29.2, "Co": 26.4, "Zn": 34.3}}, "structure": {"cell": {"a": 8.154, "b": 4.966, "c": 9.6, "beta": 101.36}, "sites": [["La", "2m", 0.1721, 0, 0.4188], ["La", "2m", 0.3096, 0, 0.0975], ["La", "2n", 0.0142, 0.5, 0.8226], ["La", "2n", 0.417, 0.5, 0.6574], ["Co", "1a", 0, 0, 0], ["Co", "2n", 0.2973, 0.5, 0.3115], ["Zn", "2m", 0.2135, 0, 0.7654]], "relaxed_in": "r²SCAN", "starting_structure": "a calculated one from the Alexandria database"}, "ground_state": {"method": "r²SCAN", "program": "our DFT code", "energy_above_hull_meV_per_atom": 117, "magnetic_order": "none"}, "run_times": {"this_property": ["Our DFT code, r²SCAN single point with Bader charges (13 atoms, 240 k-points): 35 s on 16 vCPUs (AMD EPYC)."]}}